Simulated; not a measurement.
{"formula": "NaCrSi2O6", "space_group": "C2/c", "property": "relaxed structure and ground state", "method": {"name": "MS2", "program": "VASP 6.6.1", "in_general": "The crystal is relaxed with density functional theory in VASP, a plane-wave PAW code, using MS2, a meta-GGA functional, with spin. DFT starts from a learned potential's guess (PET-MAD or PET-OMat) where that lies near the starting structure, and from the starting structure too where the guess goes far. A few collinear magnetic orders are tried wherever a moment survives, and the relaxation keeps the starting symmetry unless such an order lowers it. All this is at 0 K, for perfectly ordered crystals, without zero-point energy, spin–orbit coupling, a Hubbard U or long-range dispersion forces. VASP gives the energies, forces and stresses, and our own optimiser moves the atoms and the cell, with the stress corrected for the finite cutoff. In our tests, runs on one structure settled in states up to 0.17 eV per atom apart, and volumes were up to 8% too small."}, "caution": "Some of these results are doubtful; see the notes after them.", "values": {"volume_Å3_per_atom": 10.49, "density_g_per_cm3": 3.6, "formation_energy_eV_per_atom": -2.613, "band_gap_eV": 3.28, "least_direct_gap_eV": 3.36, "magnetic_order": "ferromagnetic", "net_spin_moment_μB_per_formula_unit": 3.0, "largest_atomic_spin_moment_μB": 2.37}, "structure": {"cell": {"a": 9.598, "b": 8.704, "c": 5.272, "beta": 107.66}, "sites": [["Na", "4e", 0, 0.2003, 0.25], ["Cr", "4e", 0, 0.5927, 0.25], ["Si", "8f", 0.2078, 0.0916, 0.7662], ["O", "8f", 0.1134, 0.4201, 0.1377], ["O", "8f", 0.1398, 0.2593, 0.6952], ["O", "8f", 0.1463, 0.0097, 0.9906]], "relaxed_in": "MS2", "starting_structure": "a measured one from the Crystallography Open Database", "before_relaxation": {"space_group": "C2/c", "cell": {"a": 9.572, "b": 8.709, "c": 5.268, "beta": 107.5}, "sites": [["Na", "4e", 0, 0.2001, 0.25], ["Cr", "4e", 0, 0.5923, 0.25], ["Si", "8f", 0.2074, 0.0918, 0.7657], ["O", "8f", 0.1137, 0.4216, 0.1366], ["O", "8f", 0.1395, 0.2589, 0.6967], ["O", "8f", 0.1471, 0.0095, 0.9908]]}}, "measured": ["Measured at an unlisted temperature: a = 9.572 Å, b = 8.709 Å, c = 5.268 Å and β = 107.50° (Origlieri et al., American Mineralogist 88, 1025, 2003; COD 9003044). The relaxed volume is 0.2% larger. In the measured cell, the relaxed fractional coordinates put every atom within 0.02 Å of its measured place."], "notes_on_the_results": {"notes": ["Relaxed NaCrSi₂O₆: space group C2/c, 20 atoms in the primitive cell, 10.49 Å³ per atom, 3.60 g/cm³", "Neighbours: Na has 8 O (6 at 2.36 to 2.42 and 2 at 2.79 Å). Cr has 6 O (2 at 1.94, 2 at 2.01 and 2 at 2.05 Å) [CrO₆ octahedron, angles 81 to 97°]. Si has 4 O (1 at 1.60, 2 at 1.64 and 1 at 1.65 Å) [SiO₄ tetrahedron, angles 106 to 116°]. O1 has 1 Si at 1.64 Å, 2 Cr at 2.01 and 2.05 Å and 1 Na at 2.36 Å. O2 has 1 Si at 1.60 Å, 1 Cr at 1.94 Å (Si–O–Cr 145°) and 1 Na at 2.38 Å. O3 has 2 Si at 1.64 and 1.65 Å (139° apart) and 2 Na at 2.42 and 2.79 Å. The shortest Na–Si distance is 3.00 Å, Si–Si 3.08 Å, Cr–Cr 3.09 Å, Cr–Si 3.17 Å and Na–Cr 3.19 Å.", "Formation energy: −2.613 eV per atom, from bcc Na (space group Im-3m), antiferromagnetic bcc Cr (space group Im-3m), Si (space group Fd-3m) and O₂ molecules.", "Magnetism: undecided, since the lowest states are too close to rank with confidence. One has opposed spins and no net moment, and the results here are for another, which is ferromagnetic, with a net moment of 3.00 μB per formula unit (μ₀M = 0.333 T). The moments within atomic spheres, whose radii are about 0.4 of each atom's shortest bond and so grow with it, are Cr 2.37 μB.", "No state is clearly lower than this one, of those found from 11 collinear starts. On the structure relaxed from parallel spins, rougher runs with fewer k-points give the states these energies in meV per Cr, by the share of Cr–Cr pairs that are opposed: half at 3.09 Å and half at 5.46 Å, −15.2; half at 3.09 Å and all at 5.46 Å, −11.4; half at 3.09 Å and none at 5.46 Å, −11.3; all at 3.09 Å and half at 5.46 Å, −3.3; parallel, 0. With the full k-points, and relaxed only where that promised a gain, the best other state lies 0.1 meV per Cr lower. That is within these runs' error, and here parallel spins are shown. The gap depends on the order: in MS2 and on the same k-points, the other state, with opposed spins and no net moment, has a gap that is 0.16 eV wider. The list leaves out further states, from −3.2 up.", "The rougher runs and the final ones disagree by far more than their k-points explain, so they probably reached different fillings of the orbitals. So the differences from parallel spins in the list aren't couplings of the spins and aren't counted as such, and the order is in doubt.", "Band gap (MS2): 3.28 eV, indirect, from the zone-boundary point k = (0.5, 0.5, 0) to a point near k = (0.05, 0, −0.45). Both edges belong to the majority spin. The least direct gap within one spin is 3.36 eV, at a point near k = (0.05, 0, −0.45). Here k is in the reciprocal axes of the conventional cell."], "on_the_method": {"caveats": ["The rougher runs and the final ones disagree by far more than their k-points explain, so they probably reached different fillings of the orbitals. So the differences from parallel spins in the list aren't couplings of the spins and aren't counted as such, and the order is in doubt."]}}, "run_times": {"this_calculation": ["VASP, MS2 single point, 7 runs (20 atoms, light settings): from 4.2 min to 7.5 min (both of those: 24 k-points, spin-polarised) on 4 vCPUs, summing to 41 min.", "VASP, MS2 single point, 11 runs (spin-polarised): from 5.8 min (40 atoms, 12 k-points, light settings) to 59 min (40 atoms, 48 k-points) on 16 vCPUs, summing to 3.1 h.", "The learned potential PET-OMat, finite-difference Hessian to precondition DFT's relaxation (20 atoms): 12 s on 4 vCPUs (AMD EPYC).", "VASP, MS2 relaxation (20 atoms, 30 k-points, spin-polarised, 5 steps): 17 min on 16 vCPUs (AMD EPYC).", "VASP, MS2 single point with band energies (20 atoms, 96 k-points, bands at 205 k-points, spin-polarised): 34 min on 16 vCPUs (Intel Xeon).", "Together these used 65 vCPU-hours."]}}